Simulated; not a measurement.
{"material": "amorphous SiO₂/largely crystalline HfO₂ with an oxide layer of 50% Ge and 50% Ti", "family": "dipole layers between amorphous silica and largely crystalline hafnia", "design": {"dopant": "Ge", "codopant": "Ti", "share": 50}, "added_cations_1e14_per_cm2": {"Ge": 3.63, "Ti": 3.63}, "method": "Learned potentials made this structure. NEP89 quenched the two films, and PET-MAD relaxed them, and then, with every mass set to 25 u, melted the middle of the stack at 5000 K, held it at 3200 K for 4.5 ps, cooled it to 1400 K in 9 ps and then to 100 K, and relaxed it. r²SCAN at 500 eV (PAW, Γ point, dipole correction) then relaxed it for up to 12 steps, towards 0.12 eV/Å. Atoms tagged 0 stayed where the potentials put them, and those tagged 2 moved as one body. The undoped stacks' and crystalline oxides' values were calculated beforehand in the DFT code, with the same PAW files. A threshold shift is the vacuum step of a blank, which is the same stack with a layer of HfO₂, less this stack's.", "check_against_measurements": "This method missed its check: for six elements, differences between mean shifts were 0.32 V off, where 0.25 was allowed and predicting no change gives 0.44. That supports a large change's direction, and not its size. The other quantities are unchecked. No measured shift was compared for Ge. Measured with Ti alone, in other stacks: about +0.25 V for 1 nm of its oxide (Maeng et al., Applied Physics Letters 96, 082905, 2010).", "limits": "There is no silicon channel, gate metal or fixed charge, and the layer was put at the interface by hand. The potentials have no explicit long-range electrostatics. PET-MAD's energies favour large dipoles more than r²SCAN's do, so it probably exaggerates differences between layers. The slab's free faces can set its gap. The melt's height is fixed by an assumed volume for each oxide, which the added thickness mostly repeats.", "note": "This is one small glass. Its step scatters from glass to glass by 0.6 to 1.2 V, depending on the layer, so only the mean of many is a prediction. A state's shares are as the DFT code divides it among the atoms, and another division would give other shares.", "zero_of_the_shifts": "The blank only adds HfO₂ to HfO₂, which should shift nothing, yet its vacuum step lies 0.26 ± 0.05 V from that of the stack with no layer, for an unknown cause. So the zero of these shifts is unsure by about that much, and those from the blank were mostly more negative than the measured ones. This layer's mean shift is negative from the blank and positive from the stack with no layer, so the calculation doesn't show which way it moves a threshold.", "threshold_shift_of_all_cells_V": {"mean": -0.12, "standard_error": 0.07, "cells": 124, "mean_from_the_stack_with_no_layer": 0.134}, "r2SCAN": {"vacuum_step_hafnia_less_silica_eV": -2.02, "slab_gap_eV": 3.269, "highest_filled_state_shares": {"Si": 0.01, "O": 0.95, "Hf": 0.02, "Ti": 0.02, "Ge": 0.0}, "lowest_empty_state_shares": {"Si": 0.0, "O": 0.21, "Hf": 0.04, "Ti": 0.75, "Ge": 0.0}, "threshold_shift_V": -0.122, "largest_force_left_eV_per_angstrom": 0.101, "dopants": {"Ge": {"effective_coordination_number": 3.92, "oxygen_bond_angstrom": 1.756, "share_of_its_oxygens_on_Si": 0.44, "share_of_its_oxygens_on_Hf": 0.44}, "Ti": {"effective_coordination_number": 4.32, "oxygen_bond_angstrom": 1.866, "share_of_its_oxygens_on_Si": 0.32, "share_of_its_oxygens_on_Hf": 0.63}}, "Si_O_Si_bridges": 39, "oxygens_on_one_Si": 18, "O_O_bonds": 0}, "structure_from_the_learned_potentials": {"cell_angstrom": [10.5, 10.5, 29.0], "elements": "Si Si O O O Si O Si Si O O Si O O Si O O O O O O Si O O Si Si Si Si O O O Si O O O O Si O Si O O O O O Si O O O Si O O Si O Si O O Si O O O Si O Si O O O O O Si O Si O Hf O Hf O O O O O O O O O Hf Hf Hf Hf O O O O O O O Hf Hf Hf O O O O O Hf Hf O O O O Hf O Hf O O O Hf O Hf Hf O Hf O O Hf O O O O Hf Hf Hf O Hf O O O O O Hf O Hf O O O Ti O O Ti Ge Ge O O Ti Ge O O Ge O Ti O O O O O O O O O", "tags": "110100111011100001001011010000100110001000000011011111000101111100111011111111111121212121222112112221222221222212122122121212212121112121111222111111111111111111111111", "positions_angstrom": [[7.65, 4.031, 10.51], [5.657, 7.498, 9.494], [6.332, 1.3, 5.185], [2.093, 5.099, 9.79], [5.314, 8.679, 8.392], [4.929, 1.329, 6.038], [2.391, 1.036, 11.684], [5.937, 3.091, 11.865], [1.171, 1.96, 12.329], [9.841, 3.925, 6.912], [6.041, 4.366, 10.785], [9.166, 0.303, 12.555], [5.345, 5.778, 15.323], [1.359, 10.039, 5.431], [8.41, 9.022, 7.379], [3.289, 8.158, 5.612], [5.456, 6.79, 6.408], [7.494, 2.654, 11.435], [3.045, 9.826, 7.624], [9.927, 9.384, 6.95], [4.389, 6.586, 9.974], [8.284, 3.799, 7.373], [2.99, 2.55, 9.704], [10.213, 1.383, 11.965], [10.483, 0.13, 6.077], [8.63, 6.368, 12.177], [7.74, 1.018, 5.959], [6.879, 6.454, 7.103], [4.402, 2.863, 6.119], [0.426, 1.409, 6.947], [1.259, 3.376, 11.538], [3.821, 6.833, 6.391], [3.861, 0.31, 5.348], [6.438, 9.254, 13.527], [8.956, 1.61, 16.454], [8.003, 7.577, 6.774], [0.567, 2.962, 7.338], [3.082, 6.84, 7.869], [1.696, 3.521, 9.983], [7.867, 2.301, 6.946], [8.279, 9.181, 8.971], [9.19, 0.723, 5.205], [6.716, 6.516, 8.722], [3.444, 5.372, 5.764], [4.472, 10.071, 8.398], [1.948, 3.514, 6.764], [5.631, 3.499, 13.378], [4.102, 0.065, 9.888], [2.856, 9.693, 5.994], [8.658, 5.051, 11.247], [4.869, 1.95, 11.47], [3.367, 5.754, 9.035], [6.244, 8.263, 10.78], [8.991, 4.09, 19.282], [8.104, 3.951, 8.965], [0.556, 2.949, 8.956], [3.469, 4.04, 6.714], [1.283, 7.224, 12.095], [7.447, 10.14, 6.741], [8.338, 0.934, 13.786], [5.78, 9.449, 15.003], [2.878, 4.786, 16.481], [9.58, 5.596, 14.966], [9.151, 2.711, 20.109], [3.98, 4.497, 8.219], [5.157, 0.792, 7.572], [0.261, 6.207, 15.92], [8.285, 10.216, 11.326], [3.601, 1.395, 10.661], [7.414, 4.981, 6.678], [9.013, 9.062, 10.435], [8.923, 7.608, 11.172], [7.606, 6.676, 19.569], [4.445, 7.496, 12.753], [2.573, 9.417, 17.84], [1.749, 10.25, 16.304], [2.364, 0.059, 19.61], [5.86, 0.062, 20.204], [9.991, 9.523, 13.169], [5.913, 6.035, 18.088], [9.301, 7.966, 20.103], [9.44, 3.961, 17.758], [2.328, 9.511, 23.807], [7.427, 4.576, 19.311], [2.325, 2.827, 22.281], [2.378, 3.77, 18.22], [5.825, 8.076, 22.287], [7.514, 1.004, 19.618], [4.076, 6.672, 21.801], [6.556, 1.878, 18.093], [9.327, 9.507, 23.811], [7.575, 9.194, 21.994], [2.325, 1.45, 23.754], [4.01, 2.505, 18.159], [0.758, 8.266, 18.12], [4.078, 0.161, 23.378], [4.349, 1.091, 19.701], [4.39, 4.095, 14.807], [2.326, 6.701, 23.756], [0.576, 9.194, 21.991], [0.579, 6.673, 21.8], [2.402, 7.68, 20.2], [0.576, 3.944, 21.988], [5.826, 2.827, 22.281], [7.577, 0.16, 23.38], [2.324, 4.259, 23.808], [7.574, 6.674, 21.8], [8.27, 7.283, 17.817], [4.075, 1.423, 21.797], [7.576, 5.41, 23.38], [0.578, 1.422, 21.795], [9.326, 2.826, 22.281], [9.573, 5.448, 19.925], [5.827, 4.255, 23.81], [5.87, 7.625, 20.14], [4.076, 5.411, 23.382], [7.577, 1.422, 21.797], [2.554, 0.301, 14.622], [0.577, 5.41, 23.379], [9.326, 6.697, 23.754], [0.562, 6.905, 19.693], [4.076, 3.945, 21.993], [2.138, 9.397, 13.215], [9.326, 8.076, 22.285], [7.774, 9.925, 18.582], [4.079, 9.197, 21.99], [9.326, 1.446, 23.75], [10.059, 0.36, 19.237], [2.327, 8.077, 22.284], [2.749, 6.897, 13.397], [0.577, 0.161, 23.377], [9.928, 3.993, 14.939], [4.161, 6.779, 19.489], [6.466, 0.358, 15.658], [5.825, 9.505, 23.815], [9.628, 6.184, 13.445], [9.327, 4.257, 23.808], [1.942, 2.592, 20.014], [5.672, 3.879, 18.468], [3.899, 1.938, 15.325], [9.289, 8.999, 17.872], [5.827, 1.445, 23.748], [7.577, 3.945, 21.991], [5.823, 6.696, 23.756], [10.115, 2.968, 16.41], [7.159, 6.597, 12.834], [5.594, 3.414, 16.474], [5.093, 1.551, 16.673], [8.272, 0.407, 15.432], [0.924, 1.089, 19.956], [5.662, 2.709, 20.216], [3.045, 4.997, 13.67], [1.953, 6.396, 16.618], [0.8, 8.884, 12.154], [8.108, 5.826, 15.585], [1.438, 1.844, 13.91], [6.068, 7.896, 12.476], [3.385, 7.563, 17.779], [6.593, 6.531, 16.317], [9.023, 9.456, 15.969], [3.98, 4.814, 19.277], [6.236, 8.276, 15.99], [1.439, 5.559, 18.498], [0.152, 9.332, 10.527], [2.521, 7.416, 15.299], [4.292, 0.077, 17.791], [4.241, 9.792, 14.988], [1.203, 2.571, 17.183]]}, "structure_after_r2SCAN": {"cell_angstrom": [10.5, 10.5, 29.0], "elements": "Si Si O O O Si O Si Si O O Si O O Si O O O O O O Si O O Si Si Si Si O O O Si O O O O Si O Si O O O O O Si O O O Si O O Si O Si O O Si O O O Si O Si O O O O O Si O Si O Hf O Hf O O O O O O O O O Hf Hf Hf Hf O O O O O O O Hf Hf Hf O O O O O Hf Hf O O O O Hf O Hf O O O Hf O Hf Hf O Hf O O Hf O O O O Hf Hf Hf O Hf O O O O O Hf O Hf O O O Ti O O Ti Ge Ge O O Ti Ge O O Ge O Ti O O O O O O O O O", "tags": "110100111011100001001011010000100110001000000011011111000101111100111011111111111121212121222112112221222221222212122122121212212121112121111222111111111111111111111111", "positions_angstrom": [[7.659, 4.014, 10.507], [5.646, 7.492, 9.482], [6.332, 1.3, 5.185], [2.089, 5.09, 9.791], [5.314, 8.679, 8.392], [4.929, 1.329, 6.038], [2.421, 1.056, 11.752], [5.954, 3.063, 11.85], [1.133, 1.947, 12.321], [9.841, 3.925, 6.912], [6.056, 4.355, 10.796], [9.161, 0.264, 12.536], [5.22, 5.7, 15.292], [1.359, 10.039, 5.431], [8.41, 9.022, 7.379], [3.289, 8.158, 5.612], [5.456, 6.79, 6.408], [7.514, 2.638, 11.433], [3.045, 9.826, 7.624], [9.927, 9.384, 6.95], [4.385, 6.574, 9.973], [8.284, 3.799, 7.373], [2.976, 2.543, 9.738], [10.203, 1.33, 11.92], [10.483, 0.13, 6.077], [8.602, 6.336, 12.156], [7.74, 1.018, 5.959], [6.879, 6.454, 7.103], [4.402, 2.863, 6.119], [0.426, 1.409, 6.947], [1.216, 3.361, 11.533], [3.821, 6.833, 6.391], [3.861, 0.31, 5.348], [6.405, 9.176, 13.519], [8.82, 1.485, 16.449], [8.003, 7.577, 6.774], [0.567, 2.962, 7.338], [3.082, 6.84, 7.869], [1.683, 3.515, 9.989], [7.867, 2.301, 6.946], [8.279, 9.181, 8.971], [9.19, 0.723, 5.205], [6.716, 6.516, 8.722], [3.444, 5.372, 5.764], [4.472, 10.071, 8.398], [1.948, 3.514, 6.764], [5.608, 3.454, 13.364], [4.068, 0.052, 9.886], [2.856, 9.693, 5.994], [8.682, 5.023, 11.232], [4.908, 1.915, 11.435], [3.359, 5.75, 9.031], [6.215, 8.257, 10.776], [8.817, 3.982, 19.22], [8.104, 3.951, 8.965], [0.556, 2.949, 8.956], [3.469, 4.04, 6.714], [1.217, 7.137, 12.03], [7.447, 10.14, 6.741], [8.32, 0.89, 13.764], [5.684, 9.371, 14.962], [2.752, 4.677, 16.431], [9.454, 5.52, 14.938], [8.973, 2.599, 20.043], [3.98, 4.497, 8.219], [5.157, 0.792, 7.572], [0.119, 6.1, 15.926], [8.268, 10.177, 11.324], [3.602, 1.384, 10.674], [7.414, 4.981, 6.678], [8.995, 9.033, 10.423], [8.889, 7.588, 11.169], [7.426, 6.555, 19.516], [4.411, 7.436, 12.772], [2.403, 9.323, 17.741], [1.628, 10.14, 16.184], [2.182, -0.049, 19.53], [5.671, -0.048, 20.134], [9.994, 9.488, 13.152], [5.749, 5.925, 18.044], [9.117, 7.851, 20.043], [9.249, 3.868, 17.69], [2.143, 9.373, 23.743], [7.253, 4.453, 19.263], [2.141, 2.689, 22.218], [2.21, 3.662, 18.15], [5.64, 7.938, 22.224], [7.321, 0.896, 19.551], [3.891, 6.535, 21.738], [6.375, 1.773, 18.031], [9.142, 9.369, 23.748], [7.391, 9.057, 21.931], [2.14, 1.313, 23.69], [3.839, 2.408, 18.087], [0.588, 8.193, 18.075], [3.893, 0.024, 23.315], [4.167, 0.985, 19.633], [4.304, 4.011, 14.742], [2.141, 6.564, 23.693], [0.391, 9.056, 21.928], [0.394, 6.536, 21.737], [2.223, 7.56, 20.147], [0.391, 3.807, 21.925], [5.641, 2.69, 22.218], [7.392, 0.022, 23.316], [2.139, 4.122, 23.744], [7.39, 6.537, 21.737], [8.089, 7.184, 17.774], [3.89, 1.286, 21.734], [7.392, 5.273, 23.317], [0.394, 1.285, 21.732], [9.142, 2.689, 22.218], [9.4, 5.336, 19.864], [5.643, 4.118, 23.747], [5.688, 7.501, 20.087], [3.891, 5.273, 23.319], [7.393, 1.285, 21.733], [2.462, 0.234, 14.53], [0.392, 5.272, 23.316], [9.142, 6.56, 23.691], [0.393, 6.803, 19.617], [3.892, 3.807, 21.93], [2.128, 9.3, 13.128], [9.142, 7.939, 22.222], [7.581, 9.835, 18.494], [3.894, 9.059, 21.926], [9.141, 1.309, 23.686], [9.878, 0.243, 19.18], [2.142, 7.94, 22.221], [2.689, 6.822, 13.332], [0.392, 0.024, 23.314], [9.764, 3.913, 14.882], [3.981, 6.66, 19.431], [6.371, 0.276, 15.602], [5.641, 9.367, 23.752], [9.568, 6.169, 13.45], [9.142, 4.12, 23.745], [1.762, 2.476, 19.952], [5.497, 3.783, 18.412], [3.8, 1.862, 15.237], [9.106, 8.902, 17.83], [5.642, 1.307, 23.685], [7.392, 3.807, 21.928], [5.639, 6.558, 23.693], [9.945, 2.875, 16.351], [7.108, 6.522, 12.772], [5.446, 3.318, 16.432], [4.949, 1.446, 16.619], [8.169, 0.305, 15.381], [0.746, 0.973, 19.889], [5.484, 2.587, 20.151], [2.984, 4.921, 13.598], [1.833, 6.291, 16.551], [0.762, 8.807, 12.107], [7.976, 5.753, 15.535], [1.332, 1.809, 13.911], [6.028, 7.832, 12.452], [3.217, 7.471, 17.726], [6.466, 6.452, 16.286], [8.884, 9.334, 15.915], [3.809, 4.704, 19.233], [6.083, 8.196, 15.968], [1.29, 5.451, 18.454], [0.133, 9.29, 10.496], [2.395, 7.308, 15.234], [4.121, -0.01, 17.723], [4.15, 9.735, 14.922], [1.026, 2.472, 17.134]]}, "run_times": ["melt and quench of 2 cells with the learned potential PET-MAD, 64 runs (168 atoms): 2,103 to 5,665 s each on 4 vCPUs (AMD EPYC, Intel Xeon).", "r²SCAN relaxation, 126 runs (168 atoms): 106 to 608 s each on 16 vCPUs (AMD EPYC, Intel Xeon).", "HSE06 single point, 4 runs (168 atoms): 455 to 755 s each on 16 vCPUs (AMD EPYC)."]}